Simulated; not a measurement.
{"formula": "Rb3UF7", "space_group": "Cm", "property": "electric field gradients and quadrupole couplings", "method": {"name": "r²SCAN+U (U = 1 eV on uranium)", "program": "dft", "known_error": "In our tests on 74 crystals, none a known magnet or with a U, 83 quadrupole couplings lay typically 10% from the measured ones, but small ones can be far off, and in four salts with nearly degenerate d orbitals Fe's Mössbauer splittings were mostly 1.6 to 3 times too large."}, "notes": ["The gradients are for atoms at rest. Vzz is the tensor's principal value of largest size. A coupling is the size of eQVzz/h, for the isotope's tabulated quadrupole moment Q (Stone, IAEA, INDC(NDS)-0833, 2021). A site's number counts its element's sites in the structure's order.", "Spin–orbit coupling is left out, which can move the gradients at and beside U. In our tests it moved some heavy elements' by next to nothing, and Bi's in Bi₂Se₃ by over half.", "The remaining notes are on the crystal's structure and ground state.", "The ground state's moments on uranium are the spins alone, without the orbital moments that spin–orbit coupling brings. The real moments on uranium, and their order, may be quite different, or they may vanish.", "In our tests on UO₂, CeO₂ and CeF₃, the gap in r²SCAN+U was about 1 to 3 eV too narrow (against the measured gaps in Chen and Kaltsoyannis, J. Phys. Chem. C 126, 11426, 2022; Lukens et al., Chemical Science, 2023; and Itoh et al., Journal of Luminescence, 2009).", "With spin–orbit coupling a gap in r²SCAN+U is usually too narrow, so it needn't be nearer the real one than the gap without.", "r²SCAN+U can choose the wrong magnetic order, or give one to a crystal that really has none."], "caution": "Some of these results are doubtful; see the notes after them.", "structure": {"cell": {"a": 9.023, "b": 8.674, "c": 7.35, "beta": 124.29}, "sites": [["Rb", "2a", 0, 0, 0], ["Rb", "4b", 0.0048, 0.2638, 0.5189], ["U", "2a", 0.4602, 0, -0.0141], ["F", "2a", 0.1499, 0, 0.7599], ["F", "2a", 0.3653, 0, 0.2087], ["F", "2a", 0.6322, 0, 0.8559], ["F", "4b", 0.1349, 0.3193, 0.2315], ["F", "4b", 0.3736, 0.2174, 0.7832]], "relaxed_in": "r²SCAN+U (U = 1 eV on uranium)", "starting_structure": "a calculated one from the Alexandria database"}, "values": {"sites": {"Rb1": {"Vzz_1e21_V_per_m2": 6.42, "asymmetry": 0.23, "Vzz_axis": "at 80° to its shortest bond (to F)", "isotope": "87Rb", "quadrupole_coupling_size_MHz": 20.7, "highest_NQR_line_MHz": 10.5}, "Rb2": {"Vzz_1e21_V_per_m2": 6.14, "asymmetry": 0.85, "isotope": "87Rb", "quadrupole_coupling_size_MHz": 19.8, "highest_NQR_line_MHz": 11.0}, "U": {"Vzz_1e21_V_per_m2": null}, "F1": {"Vzz_1e21_V_per_m2": 3.36, "asymmetry": 0.3}, "F2": {"Vzz_1e21_V_per_m2": 3.02, "asymmetry": 0.4}, "F3": {"Vzz_1e21_V_per_m2": 2.43, "asymmetry": 0.59}, "F4": {"Vzz_1e21_V_per_m2": 2.39, "asymmetry": 0.52}, "F5": {"Vzz_1e21_V_per_m2": 3.29, "asymmetry": 0.87}}}, "ground_state": {"method": "r²SCAN+U", "program": "dft", "energy_above_hull_meV_per_atom": 16, "magnetic_order": "ferromagnetic", "kind_of_order_is_decided_in_this_method": false}, "notes_on_the_results": {"notes": ["In 10²¹ V/m², Vzz comes out as −7.77 (asymmetry 0.49) at U. That isn't given as a value, since the f shell may be partly filled, and this calculation can't be relied on for which of its orbitals are filled.", "The gradients are those of the magnetic state, whose order, uneven filling of the orbitals or slight distortion can give a site a gradient or an asymmetry that the structure's symmetry forbids. Where it makes a site's atoms differ, the largest is given. Vzz runs from +5.43 to +6.14 at Rb2, from +2.31 to +2.39 at F4 and from +2.90 to +3.29 at F5. An NQR line leaves out the hyperfine field of that order, which would split it.", "Where the asymmetry is near 1, Vzz's sign and axis say little.", "The remaining notes are on the crystal's structure and ground state.", "The magnetic order is undecided, since the lowest states are too close to rank with confidence.", "An order of the f orbitals strains the crystal by up to 1.2% and shifts atoms by up to 0.09 Å, which is averaged out in the structure that is given.", "The electrons with a U may settle in several states, and this is the lowest that a search found in this cell. An order of f orbitals can distort a crystal far more here than it really does."]}, "run_times": {"this_property": ["r²SCAN+U single point with electric field gradients (11 atoms, 180 k-points, spin-polarised): 67 s on 16 vCPUs (Intel Xeon)."]}}